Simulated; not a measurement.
{"formula": "BaAlOsO6", "space_group": "P312", "property": "band gap", "method": {"name": "HSE06, without phonons or spin–orbit coupling", "program": "dft", "known_error": "In our one test on a magnet of a 4d or 5d metal HSE06's gap was about 2 eV wider than the measured one, and in 44 magnetic insulators of 3d metals it missed by 0.7 eV on average."}, "notes": ["Whether the gap is direct is judged in the zone of the magnetic cell, which is twice as large as the crystal's primitive cell and folds its bands.", "Spin–orbit coupling, which is left out, may change this gap.", "An atomic sphere holds only a third to three quarters of a 4d or 5d ion's spin.", "The remaining notes are on the crystal's structure and ground state.", "The magnetic orders were compared without spin–orbit coupling, which is strong on Os, and can change which is lowest.", "r²SCAN can choose the wrong magnetic order, or give one to a crystal that really has none."], "structure": {"cell": {"a": 5.092, "c": 5.672}, "sites": [["Ba", "1a", 0, 0, 0], ["Al", "1d", "1/3", "2/3", 0.5], ["Os", "1f", "2/3", "1/3", 0.5], ["O", "6l", 0.4049, 0.0021, 0.69]], "relaxed_in": "r²SCAN", "starting_structure": "a calculated one from the Alexandria database"}, "values": {"band_gap_eV": 1.82, "gap_type": "indirect", "least_direct_gap_eV": 1.87, "band_gap_with_spin_orbit_eV": null, "sizes_of_the_largest_moments_within_atomic_spheres_μB": {"Os": 0.45}}, "ground_state": {"method": "r²SCAN", "program": "dft", "energy_above_hull_meV_per_atom": 21, "band_gap_eV": 0.65, "band_gap_with_spin_orbit_eV": 0.48, "magnetic_order": "antiferromagnetic"}, "notes_on_the_results": {"notes": ["HSE06 with spin–orbit coupling isn't set up here for magnets. The change that the coupling makes in r²SCAN would leave a gap of 1.65 eV, but what it does to this partly filled shell there needn't hold in HSE06."]}, "run_times": {"this_property": ["HSE06 single point with band energies (18 atoms, 32 k-points, bands at 2 k-points, spin-polarised): 60 s on 16 vCPUs (Intel Xeon)."]}}